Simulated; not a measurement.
{"formula": "BaPd(SO4)2", "space_group": "C2/m", "property": "point defect", "of": {"defect": "O vacancy", "site": ["O", "8j", 0.0027, 0.2606, 0.314]}, "method": {"name": "r²SCAN supercell at one k-point, searched from several starting structures in PBEsol, corrected for its size, and set against HSE06's band edges", "program": "VASP 6.6.1, with our DFT code for the band edges and the permittivity, and pydefect 0.10.1 for the correction", "known_error": "Seven anion vacancies' levels were 0.6 eV from measured ones on average; formation energies were 0.5 eV off for Schottky and Frenkel pairs, nearly all in halides, and a like calculation of neutral oxygen vacancies was 0.8 eV off."}, "notes": ["O₂ is taken as no richer than at 1000 K and 1 bar, and all else is at 0 K.", "The remaining notes are on the crystal's structure and ground state.", "In our tests on compounds of Rh, Ir, Pd, Pt or Au with oxygen or a halogen, the gap in r²SCAN was typically 30 to 50% narrower than HSE06's, which may itself be too wide."], "caution": "Some of these results are doubtful; see the notes after them.", "values": {"host_band_gap_eV": 3.33, "stable_charges": [0, -1], "further_charges_may_be_stable": true, "transition_levels": [{"charges": "0/-1", "above_valence_band_eV": 2.89, "below_conduction_band_eV": 0.44}], "formation_energy_with_fermi_level_at_valence_band_top_eV": {"0": 1.05, "-1": 3.94}, "formation_energy_with_fermi_level_in_mid_gap_eV": 1.05, "growth_for_these_energies": {"favours_the_defect": "most", "chemical_potentials_from_elements_at_0_K_eV": {"O": -1.37}, "in_equilibrium_with": ["the phases into which the crystal would decompose, in its place", "solid PdSO₄ from OQMD", "solid PdS from the Materials Project"]}, "opposite_growth": {"chemical_potentials_from_elements_at_0_K_eV": {"O": -1.1}, "in_equilibrium_with": ["the phases into which the crystal would decompose, in its place", "O₂ gas at 1000 K and 1 bar"], "adds_to_formation_energy_eV": 0.27}, "unpaired_electrons": {"0": 0, "-1": 1}, "capture_of_a_carrier": {"charge_before": -1, "captures": "hole", "zero_phonon_line_eV": 2.89, "relaxation_energy_eV": 1.04, "mean_phonon_energy_meV": 61, "huang_rhys_factor": 17.0, "classical_barrier_to_nonradiative_capture_eV": 0.82, "emission_peak_if_radiative_eV": 1.85, "emission_width_at_300_K_eV": 0.65}}, "structure": {"cell": {"a": 10.408, "b": 5.069, "c": 8.14, "beta": 118.7}, "sites": [["Ba", "2a", 0, 0, 0], ["Pd", "2c", 0, 0, 0.5], ["S", "4i", 0.406, 0, 0.232], ["O", "4i", 0.285, 0, 0.2724], ["O", "4i", 0.3637, 0, 0.0317], ["O", "8j", 0.0027, 0.2606, 0.314]], "relaxed_in": "r²SCAN", "starting_structure": "a calculated one from the Alexandria database"}, "ground_state": {"method": "r²SCAN", "program": "our DFT code", "energy_above_hull_meV_per_atom": 25, "magnetic_order": "none"}, "notes_on_the_results": {"notes": ["Charges from +2 to −2 were calculated, in a supercell of 48 atoms whose images lie 9.6 Å apart. There, at one mean-value k-point, away from Γ, VASP relaxed ten defect structures with PBEsol, and then, with r²SCAN, the best at each charge that the defect held. A relaxation stops, often at its first step in the second functional, once it is predicted to gain under 4 meV more in the first or 8 meV in the second, and that gain is counted. One that runs out of steps may have up to 50 meV left. The size correction (after Kumagai and Oba) uses a static permittivity of 4.9 to 8.3 by axis. Of three sites it is on the one that is lowest at a charge of +2, by 0.03 and 0.07 eV in PBEsol. Its other charges were started only there, and on another site its levels may differ.", "Aligned by the mean electrostatic potential, HSE06's valence-band top lies 1.08 eV below r²SCAN's, and its conduction-band bottom 0.68 eV above r²SCAN's, whose gap is 1.57 eV with the supercell's settings. Unless it is said below, a deep level stays put while those edges move, so its depth changes by that edge's shift.", "At a charge of 0, its nearest S (at first 1.51 Å away) moves about 0.25 Å inwards. At a charge of −1, with one unpaired electron and 71% of the atoms' spin on one Pd, its nearest S (at first 1.51 Å away) moves about 0.2 Å inwards.", "These energies put the crystal 25 meV per atom above its competing phases of other formulas, which is within the functional's error, so it is taken as level with them, which narrows the chemical potentials' range or fixes them.", "At a charge of −1 the defect can capture a hole from the valence-band top, which frees 2.89 eV. The atoms then move, by 3.2 amu^½ Å in mass-weighted distance, and give 1.04 eV to phonons, so the emission peaks at 1.85 eV. Of that relaxation, 0.40 eV is the correction for the cell's size, mostly for the ions' polarisation beyond it. The motion and its forces are only those within the cell. By the forces that set off that motion, the phonons' mean energy is 61 meV, and so the Huang–Rhys factor is 17. That makes the band 0.59 eV wide at half its height in the cold, and 0.65 eV at 300 K. The two states' parabolas cross 0.82 eV up, which is the classical barrier to capture without light. Any error in HSE06's gap passes into these energies. Stiff modes rule the phonons' mean energy, so the Huang–Rhys factor is a lower bound. The hole is taken from its band's edge, though by this method it first traps itself in this crystal, by 0.43 eV, which would lower the zero-phonon line by as much. In our tests in GaN, this method's emission peaks were 0.15 to 0.9 eV too low.", "At a charge of +2, the S that has lost its O may regain a fourth bond by sharing an anion from nearby. Two thirds of such vacancies relaxed to that form in our runs, but no starting structure had it, and this one may have missed it. Of eight that missed it and were repeated in a larger supercell, two reached it there, in zircon-type YVO₄ and ScVO₄, and their energies fell by 1.7 and 1.0 eV. So here the energy at +2 may be too high, and a level too low or missing.", "With the Fermi level at the valence-band top, the formation energy is 8.69 eV at a charge of −2. By these runs that charge is never stable, and in a larger cell the defect may not keep it.", "The level (0/−1) lies inside r²SCAN's own conduction band, and would leave the gap if it moved with that edge to HSE06's. By this method, the last electron at a charge of −1 is bound hardly more deeply, if at all, than one that traps itself in the perfect crystal, which gains 0.86 eV with its self-interaction avoided. So it may belong or pass to the host, and that charge may not be stable. In such a compound of Pd, HSE06's gap may be too wide as well as too narrow, and the levels' depths err with it. The edges' error also passes into the formation energies of charged states, and of those with a shallow or localised carrier."]}, "run_times": {"this_property": ["Our DFT code, r²SCAN single point (12 atoms, 60 k-points): 12 s on 4 vCPUs (Intel Xeon).", "Our DFT code, HSE06 single point with band energies (12 atoms, 60 k-points, bands at 2 k-points): 52 s on 16 vCPUs (Intel Xeon).", "Our DFT code, r²SCAN single point with band energies (12 atoms, 100 k-points, bands at 4 k-points): 12 s on 4 vCPUs (Intel Xeon).", "Our DFT code, r²SCAN DFPT Γ-point phonons, permittivity and Born charges with their ground state (12 atoms, 100 k-points, further k-points of its own for the field's response): 56 s on 16 vCPUs (Intel Xeon).", "pydefect, finite-size charge corrections, 12 runs: 2 to 3 s each on 4 vCPUs, summing to 27 s.", "Its runs, timed or not, include those on the perfect crystal, and any on an element, but not those behind its hull of competing phases."]}}